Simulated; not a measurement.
{"formula": "Ir2NiSi", "space_group": "I4/mcm", "property": "electron–phonon coupling and superconductivity", "method": {"name": "An attempt at harmonic phonons and their coupling to the electrons by linear response in r²SCAN, without spin–orbit coupling, and then at the isotropic Eliashberg equations, with an assumed μ* of 0.13, the conventional value (arXiv:cond-mat/9604124), which we take at the phonons' root mean square energy", "program": "dft", "known_error": "In our tests on 39 superconductors it gave 0.3 to 5.5 times the measured transition temperature, and typically 1.3 times, on 20 its λ was typically 1.5 times the value inferred from experiment, and a few metals that hardly superconduct, or don't, got transitions of up to 12 K."}, "notes": ["Spin–orbit coupling is left out, which may matter with Ir."], "caution": "Some of these results are doubtful; see the notes after them.", "values": {"electron_phonon_coupling_lambda": null, "superconducting_temperature_K": null}, "structure": {"cell": {"a": 5.223, "c": 7.585}, "sites": [["Ir", "8h", 0.1878, 0.6878, 0], ["Ni", "4a", 0, 0, 0.25], ["Si", "4b", 0, 0.5, 0.25]], "relaxed_in": "r²SCAN", "starting_structure": "a calculated one, made by putting other elements into a structure from the Materials Project or the Crystallography Open Database and relaxing it with the learned potential PET-OMat"}, "ground_state": {"method": "r²SCAN", "program": "dft", "energy_above_hull_meV_per_atom": 2, "magnetic_order": "ferromagnetic"}, "notes_on_the_results": {"notes": ["No value is given. The ground state has moments, which a run in PBEsol didn't keep, and this calculation is of the crystal without them.", "The run's numbers follow all the same. They may be far off.", "The DFT code relaxed the crystal again in r²SCAN, where its volume is 0.2% smaller. Linear response gave its harmonic phonons and their coupling to the electrons, on a mesh that stands for a supercell 13 Å wide. The electrons' smearing of 0.4 eV, with which the phonons were calculated, can hide a weak charge-density wave. For the sums over the Fermi surface, the phonons and their coupling were interpolated onto a much denser mesh.", "Coupling: λ = 0.33, with 0.58 states per eV per atom at r²SCAN's Fermi level. The phonons that couple have a logarithmic mean of 16.1 meV and a root mean square of 20.1 meV, so λ⟨ω²⟩ = 134 meV². That product goes inversely as the mass of the atoms that move, so it weighs light atoms most, and compares the strength of scattering only between crystals of like masses. The highest phonon is 65.2 meV.", "Phonons under 18.7 meV give half of λ. By wavevector, the 41% of the zone that couples most strongly gives half. The three lowest of the 24 branches give 28%. By the atoms that move, Ir gives 0.19, Ni gives 0.10 and Si gives 0.04.", "Transition: the isotropic Eliashberg equations give none down to 0.1 K with an assumed repulsion of μ* = 0.13, and 0.19 K with 0.10.", "The coupling makes the electrons 1 + λ = 1.33 times as heavy, and with that their heat capacity over the temperature is γ = 7.32 mJ/(mol K²) per formula unit. The bands alone give a plasma energy of E = 3.2 eV and a Fermi speed of v = 0.29 × 10⁶ m/s, in the mean over directions. With no isotropic transition, no gap, penetration depth or coherence length is given.", "With an eighth of the points on the mesh for the Fermi surface, λ comes out within 1%. The full mesh's density of states is within 3% of the converged one. The phonons' own mesh wasn't refined. At q = (0.5, 0, 0.5) in the reciprocal axes of the cell that is given, where a distortion would double the primitive cell, the phonons are merely interpolated, so an instability there could be missed.", "The remaining notes are on the crystal's structure and ground state.", "DFT often gives a metal weak moments that the real one lacks, so this one's may not be real."]}, "run_times": {"this_property": ["r²SCAN single point, 2 runs (8 atoms): 5 s (5×5×5 k-mesh) and 16 s (10×10×10 k-mesh) on 4 vCPUs (Intel Xeon).", "r²SCAN relaxation (8 atoms, 7×7×7 k-mesh, 5 steps): 14 s on 4 vCPUs (Intel Xeon).", "r²SCAN DFPT electron–phonon coupling with its ground state, Boltzmann resistivity and Eliashberg equations (8 atoms, 432 k-points, 16-point q-mesh, 8,192-point fine k- and q-mesh): 75 min on 60 vCPUs (Intel Xeon).", "Together these used 75 vCPU-hours."]}}